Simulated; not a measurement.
{"series": "exchange with a surface group, as the site's atoms change (reaction: Ge₂H₆(g) + H* → GeH₃* + GeH₄(g); crystal: Si; face: (001)-2×1; cover of the other sites: H)", "what_changes": "the site's atoms", "about": "These values are gathered from the members' own records, and the series may have further members that aren't given here. A pair of members is compared in the methods that have both. The methods disagree on it if two put it in opposite orders, each by more than any stated margin, and it's otherwise too close to tell if one is within that margin. Signs are counted likewise. A percentage is null where the mean size is within the margin. Agreement between methods doesn't show that they're right.", "quantities": [{"quantity": "the barrier from the lowest earlier minimum on the surface to the saddle, in eV", "methods_and_checks": ["Plane-wave PAW DFT on slabs in the DFT code, with no zero-point terms. A learned potential proposed the structures, r²SCAN+rVV10 converged them, and any other method is a single point on those. This sort of step hasn't been checked against measurements. Where 17 of our saddles' energies from the gas were set against experiments, mostly for small molecules on silicon and metals, r²SCAN+rVV10 was off by 0.38 eV on average (70% of their mean size), and too low in 16. On the same structures the error was 0.30 eV (55%) in rev-vdW-DF2, 0.28 eV (51%) in RPBE. RPBE has no dispersion term, so can put a state that dispersion binds, as it does a large adsorbed molecule, far too high. The methods' agreement is therefore also counted without it. A value “on a cluster” is a hybrid's on the slab, corrected to the named method on a cluster that is cut from it, and so isn't independent of that hybrid's."], "members": [{"member": "at a surface Ge atom next to Ge", "r²SCAN+rVV10": 1.61, "CCSD(T) on a cluster": 1.82, "HSE06-D3(BJ)": 1.7, "rev-vdW-DF2": 1.44, "RPBE": 1.26, "ωB97M-V": 1.82}, {"member": "at a surface Ge atom next to Si", "r²SCAN+rVV10": 1.61, "CCSD(T) on a cluster": 1.83, "HSE06-D3(BJ)": 1.69, "rev-vdW-DF2": 1.43, "RPBE": 1.2, "ωB97M-V": 1.82}, {"member": "at a surface Si atom", "note": "Its own record lists a doubt.", "r²SCAN+rVV10": 1.78, "CCSD(T) on a cluster": 1.96, "HSE06-D3(BJ)": 1.88, "rev-vdW-DF2": 1.66, "RPBE": 1.42, "ωB97M-V": 1.94}], "agreement": {"margin": 0.03, "all methods but CCSD(T) on a cluster and RPBE": {"on_each_member's_sign": {"agree": 3, "disagree": 0}, "on_each_pair's_order": {"agree": 2, "disagree": 0, "too_close_to_tell": 1}}, "all methods": {"on_each_member's_sign": {"agree": 3, "disagree": 0}, "on_each_pair's_order": {"agree": 2, "disagree": 0, "too_close_to_tell": 1}}, "HSE06-D3(BJ) against r²SCAN+rVV10": {"on_each_member's_sign": {"agree": 3, "disagree": 0}, "on_each_pair's_order": {"agree": 2, "disagree": 0, "too_close_to_tell": 1}, "mean_difference": 0.09, "mean_absolute_difference_as_percent_of_the_mean_size": 5.4, "mean_absolute_difference_in_changes_between_members_as_percent_of_their_mean_size": 11.8}, "rev-vdW-DF2 against r²SCAN+rVV10": {"on_each_member's_sign": {"agree": 3, "disagree": 0}, "on_each_pair's_order": {"agree": 2, "disagree": 0, "too_close_to_tell": 1}, "mean_difference": -0.157, "mean_absolute_difference_as_percent_of_the_mean_size": 9.4, "mean_absolute_difference_in_changes_between_members_as_percent_of_their_mean_size": 35.3}, "ωB97M-V against r²SCAN+rVV10": {"on_each_member's_sign": {"agree": 3, "disagree": 0}, "on_each_pair's_order": {"agree": 2, "disagree": 0, "too_close_to_tell": 1}, "mean_difference": 0.193, "mean_absolute_difference_as_percent_of_the_mean_size": 11.6, "mean_absolute_difference_in_changes_between_members_as_percent_of_their_mean_size": 29.4}, "CCSD(T) on a cluster against r²SCAN+rVV10": {"on_each_member's_sign": {"agree": 3, "disagree": 0}, "on_each_pair's_order": {"agree": 2, "disagree": 0, "too_close_to_tell": 1}, "mean_difference": 0.203, "mean_absolute_difference_as_percent_of_the_mean_size": 12.2, "mean_absolute_difference_in_changes_between_members_as_percent_of_their_mean_size": 23.5}, "RPBE against r²SCAN+rVV10": {"on_each_member's_sign": {"agree": 3, "disagree": 0}, "on_each_pair's_order": {"agree": 2, "disagree": 0, "too_close_to_tell": 1}, "mean_difference": -0.373, "mean_absolute_difference_as_percent_of_the_mean_size": 22.4, "mean_absolute_difference_in_changes_between_members_as_percent_of_their_mean_size": 35.3}}}, {"quantity": "the largest rise on the whole way from the reactants to the products, any desorption included, in eV", "methods_and_checks": ["Plane-wave PAW DFT on slabs in the DFT code, with no zero-point terms. A learned potential proposed the structures, r²SCAN+rVV10 converged them, and any other method is a single point on those. This sort of step hasn't been checked against measurements. Where 17 of our saddles' energies from the gas were set against experiments, mostly for small molecules on silicon and metals, r²SCAN+rVV10 was off by 0.38 eV on average (70% of their mean size), and too low in 16. On the same structures the error was 0.30 eV (55%) in rev-vdW-DF2, 0.28 eV (51%) in RPBE. RPBE has no dispersion term, so can put a state that dispersion binds, as it does a large adsorbed molecule, far too high. The methods' agreement is therefore also counted without it. A value “on a cluster” is a hybrid's on the slab, corrected to the named method on a cluster that is cut from it, and so isn't independent of that hybrid's."], "members": [{"member": "at a surface Ge atom next to Ge", "r²SCAN+rVV10": 1.61, "CCSD(T) on a cluster": 1.82, "HSE06-D3(BJ)": 1.7, "rev-vdW-DF2": 1.44, "RPBE": 1.65, "ωB97M-V": 1.82}, {"member": "at a surface Ge atom next to Si", "r²SCAN+rVV10": 1.61, "CCSD(T) on a cluster": 1.83, "HSE06-D3(BJ)": 1.69, "rev-vdW-DF2": 1.43, "RPBE": 1.58, "ωB97M-V": 1.82}, {"member": "at a surface Si atom", "note": "Its own record lists a doubt.", "r²SCAN+rVV10": 1.78, "CCSD(T) on a cluster": 1.96, "HSE06-D3(BJ)": 1.88, "rev-vdW-DF2": 1.66, "RPBE": 1.8, "ωB97M-V": 1.94}], "agreement": {"margin": 0.03, "all methods but CCSD(T) on a cluster and RPBE": {"on_each_member's_sign": {"agree": 3, "disagree": 0}, "on_each_pair's_order": {"agree": 2, "disagree": 0, "too_close_to_tell": 1}}, "all methods": {"on_each_member's_sign": {"agree": 3, "disagree": 0}, "on_each_pair's_order": {"agree": 2, "disagree": 0, "too_close_to_tell": 1}}, "HSE06-D3(BJ) against r²SCAN+rVV10": {"on_each_member's_sign": {"agree": 3, "disagree": 0}, "on_each_pair's_order": {"agree": 2, "disagree": 0, "too_close_to_tell": 1}, "mean_difference": 0.09, "mean_absolute_difference_as_percent_of_the_mean_size": 5.4, "mean_absolute_difference_in_changes_between_members_as_percent_of_their_mean_size": 11.8}, "rev-vdW-DF2 against r²SCAN+rVV10": {"on_each_member's_sign": {"agree": 3, "disagree": 0}, "on_each_pair's_order": {"agree": 2, "disagree": 0, "too_close_to_tell": 1}, "mean_difference": -0.157, "mean_absolute_difference_as_percent_of_the_mean_size": 9.4, "mean_absolute_difference_in_changes_between_members_as_percent_of_their_mean_size": 35.3}, "ωB97M-V against r²SCAN+rVV10": {"on_each_member's_sign": {"agree": 3, "disagree": 0}, "on_each_pair's_order": {"agree": 2, "disagree": 0, "too_close_to_tell": 1}, "mean_difference": 0.193, "mean_absolute_difference_as_percent_of_the_mean_size": 11.6, "mean_absolute_difference_in_changes_between_members_as_percent_of_their_mean_size": 29.4}, "CCSD(T) on a cluster against r²SCAN+rVV10": {"on_each_member's_sign": {"agree": 3, "disagree": 0}, "on_each_pair's_order": {"agree": 2, "disagree": 0, "too_close_to_tell": 1}, "mean_difference": 0.203, "mean_absolute_difference_as_percent_of_the_mean_size": 12.2, "mean_absolute_difference_in_changes_between_members_as_percent_of_their_mean_size": 23.5}, "RPBE against r²SCAN+rVV10": {"on_each_member's_sign": {"agree": 3, "disagree": 0}, "on_each_pair's_order": {"agree": 2, "disagree": 0, "too_close_to_tell": 1}, "mean_difference": 0.01, "mean_absolute_difference_as_percent_of_the_mean_size": 1.8, "mean_absolute_difference_in_changes_between_members_as_percent_of_their_mean_size": 41.2}}}, {"quantity": "the saddle's energy from the gas, in eV", "methods_and_checks": ["Plane-wave PAW DFT on slabs in the DFT code, with no zero-point terms. A learned potential proposed the structures, r²SCAN+rVV10 converged them, and any other method is a single point on those. This sort of step hasn't been checked against measurements. Where 17 of our saddles' energies from the gas were set against experiments, mostly for small molecules on silicon and metals, r²SCAN+rVV10 was off by 0.38 eV on average (70% of their mean size), and too low in 16. On the same structures the error was 0.30 eV (55%) in rev-vdW-DF2, 0.28 eV (51%) in RPBE. RPBE has no dispersion term, so can put a state that dispersion binds, as it does a large adsorbed molecule, far too high. The methods' agreement is therefore also counted without it. A value “on a cluster” is a hybrid's on the slab, corrected to the named method on a cluster that is cut from it, and so isn't independent of that hybrid's."], "members": [{"member": "at a surface Ge atom next to Ge", "r²SCAN+rVV10": 1.26, "CCSD(T) on a cluster": 1.34, "HSE06-D3(BJ)": 1.16, "rev-vdW-DF2": 1.1, "RPBE": 1.65, "ωB97M-V": 1.32}, {"member": "at a surface Ge atom next to Si", "r²SCAN+rVV10": 1.27, "CCSD(T) on a cluster": 1.34, "HSE06-D3(BJ)": 1.16, "rev-vdW-DF2": 1.09, "RPBE": 1.58, "ωB97M-V": 1.33}, {"member": "at a surface Si atom", "note": "Its own record lists a doubt.", "r²SCAN+rVV10": 1.44, "CCSD(T) on a cluster": 1.49, "HSE06-D3(BJ)": 1.34, "rev-vdW-DF2": 1.32, "RPBE": 1.8, "ωB97M-V": 1.45}], "agreement": {"margin": 0.03, "all methods but CCSD(T) on a cluster and RPBE": {"on_each_member's_sign": {"agree": 3, "disagree": 0}, "on_each_pair's_order": {"agree": 2, "disagree": 0, "too_close_to_tell": 1}}, "all methods": {"on_each_member's_sign": {"agree": 3, "disagree": 0}, "on_each_pair's_order": {"agree": 2, "disagree": 0, "too_close_to_tell": 1}}, "HSE06-D3(BJ) against r²SCAN+rVV10": {"on_each_member's_sign": {"agree": 3, "disagree": 0}, "on_each_pair's_order": {"agree": 2, "disagree": 0, "too_close_to_tell": 1}, "mean_difference": -0.103, "mean_absolute_difference_as_percent_of_the_mean_size": 7.8, "mean_absolute_difference_in_changes_between_members_as_percent_of_their_mean_size": 5.6}, "rev-vdW-DF2 against r²SCAN+rVV10": {"on_each_member's_sign": {"agree": 3, "disagree": 0}, "on_each_pair's_order": {"agree": 2, "disagree": 0, "too_close_to_tell": 1}, "mean_difference": -0.153, "mean_absolute_difference_as_percent_of_the_mean_size": 11.6, "mean_absolute_difference_in_changes_between_members_as_percent_of_their_mean_size": 33.3}, "ωB97M-V against r²SCAN+rVV10": {"on_each_member's_sign": {"agree": 3, "disagree": 0}, "on_each_pair's_order": {"agree": 2, "disagree": 0, "too_close_to_tell": 1}, "mean_difference": 0.0433, "mean_absolute_difference_as_percent_of_the_mean_size": 3.3, "mean_absolute_difference_in_changes_between_members_as_percent_of_their_mean_size": 27.8}, "CCSD(T) on a cluster against r²SCAN+rVV10": {"on_each_member's_sign": {"agree": 3, "disagree": 0}, "on_each_pair's_order": {"agree": 2, "disagree": 0, "too_close_to_tell": 1}, "mean_difference": 0.0667, "mean_absolute_difference_as_percent_of_the_mean_size": 5.0, "mean_absolute_difference_in_changes_between_members_as_percent_of_their_mean_size": 16.7}, "RPBE against r²SCAN+rVV10": {"on_each_member's_sign": {"agree": 3, "disagree": 0}, "on_each_pair's_order": {"agree": 2, "disagree": 0, "too_close_to_tell": 1}, "mean_difference": 0.353, "mean_absolute_difference_as_percent_of_the_mean_size": 26.7, "mean_absolute_difference_in_changes_between_members_as_percent_of_their_mean_size": 44.4}}}, {"quantity": "the adsorption energy, in eV", "methods_and_checks": ["Plane-wave PAW DFT on slabs in the DFT code, with no zero-point terms. A learned potential proposed the structures, r²SCAN+rVV10 converged them, and any other method is a single point on those. This sort of step hasn't been checked against measurements. Where 17 of our saddles' energies from the gas were set against experiments, mostly for small molecules on silicon and metals, r²SCAN+rVV10 was off by 0.38 eV on average (70% of their mean size), and too low in 16. On the same structures the error was 0.30 eV (55%) in rev-vdW-DF2, 0.28 eV (51%) in RPBE. RPBE has no dispersion term, so can put a state that dispersion binds, as it does a large adsorbed molecule, far too high. The methods' agreement is therefore also counted without it. A value “on a cluster” is a hybrid's on the slab, corrected to the named method on a cluster that is cut from it, and so isn't independent of that hybrid's."], "members": [{"member": "at a surface Ge atom next to Ge", "r²SCAN+rVV10": -0.35, "CCSD(T) on a cluster": -0.49, "HSE06-D3(BJ)": -0.54, "rev-vdW-DF2": -0.34, "RPBE": 0.39, "ωB97M-V": -0.49}, {"member": "at a surface Ge atom next to Si", "r²SCAN+rVV10": -0.35, "CCSD(T) on a cluster": -0.48, "HSE06-D3(BJ)": -0.54, "rev-vdW-DF2": -0.34, "RPBE": 0.38, "ωB97M-V": -0.49}, {"member": "at a surface Si atom", "note": "Its own record lists a doubt.", "r²SCAN+rVV10": -0.35, "CCSD(T) on a cluster": -0.47, "HSE06-D3(BJ)": -0.54, "rev-vdW-DF2": -0.34, "RPBE": 0.38, "ωB97M-V": -0.49}], "agreement": {"margin": 0.03, "all methods but CCSD(T) on a cluster and RPBE": {"on_each_member's_sign": {"agree": 3, "disagree": 0}, "on_each_pair's_order": {"agree": 0, "disagree": 0, "too_close_to_tell": 3}}, "all methods": {"on_each_member's_sign": {"agree": 0, "disagree": 3}, "on_each_pair's_order": {"agree": 0, "disagree": 0, "too_close_to_tell": 3}}, "HSE06-D3(BJ) against r²SCAN+rVV10": {"on_each_member's_sign": {"agree": 3, "disagree": 0}, "on_each_pair's_order": {"agree": 0, "disagree": 0, "too_close_to_tell": 3}, "mean_difference": -0.19, "mean_absolute_difference_as_percent_of_the_mean_size": 54.3, "mean_absolute_difference_in_changes_between_members_as_percent_of_their_mean_size": null}, "rev-vdW-DF2 against r²SCAN+rVV10": {"on_each_member's_sign": {"agree": 3, "disagree": 0}, "on_each_pair's_order": {"agree": 0, "disagree": 0, "too_close_to_tell": 3}, "mean_difference": 0.01, "mean_absolute_difference_as_percent_of_the_mean_size": 2.9, "mean_absolute_difference_in_changes_between_members_as_percent_of_their_mean_size": null}, "ωB97M-V against r²SCAN+rVV10": {"on_each_member's_sign": {"agree": 3, "disagree": 0}, "on_each_pair's_order": {"agree": 0, "disagree": 0, "too_close_to_tell": 3}, "mean_difference": -0.14, "mean_absolute_difference_as_percent_of_the_mean_size": 40.0, "mean_absolute_difference_in_changes_between_members_as_percent_of_their_mean_size": null}, "CCSD(T) on a cluster against r²SCAN+rVV10": {"on_each_member's_sign": {"agree": 3, "disagree": 0}, "on_each_pair's_order": {"agree": 0, "disagree": 0, "too_close_to_tell": 3}, "mean_difference": -0.13, "mean_absolute_difference_as_percent_of_the_mean_size": 37.1, "mean_absolute_difference_in_changes_between_members_as_percent_of_their_mean_size": null}, "RPBE against r²SCAN+rVV10": {"on_each_member's_sign": {"agree": 0, "disagree": 3}, "on_each_pair's_order": {"agree": 0, "disagree": 0, "too_close_to_tell": 3}, "mean_difference": 0.733, "mean_absolute_difference_as_percent_of_the_mean_size": 209.5, "mean_absolute_difference_in_changes_between_members_as_percent_of_their_mean_size": null}}}, {"quantity": "the reaction energy, in eV", "methods_and_checks": ["Plane-wave PAW DFT on slabs in the DFT code, with no zero-point terms. A learned potential proposed the structures, r²SCAN+rVV10 converged them, and any other method is a single point on those. This sort of step hasn't been checked against measurements. Where 17 of our saddles' energies from the gas were set against experiments, mostly for small molecules on silicon and metals, r²SCAN+rVV10 was off by 0.38 eV on average (70% of their mean size), and too low in 16. On the same structures the error was 0.30 eV (55%) in rev-vdW-DF2, 0.28 eV (51%) in RPBE. RPBE has no dispersion term, so can put a state that dispersion binds, as it does a large adsorbed molecule, far too high. The methods' agreement is therefore also counted without it. A value “on a cluster” is a hybrid's on the slab, corrected to the named method on a cluster that is cut from it, and so isn't independent of that hybrid's."], "members": [{"member": "at a surface Ge atom next to Ge", "r²SCAN+rVV10": -0.27, "CCSD(T) on a cluster": -0.31, "HSE06-D3(BJ)": -0.37, "rev-vdW-DF2": -0.29, "RPBE": -0.09, "ωB97M-V": -0.29}, {"member": "at a surface Ge atom next to Si", "r²SCAN+rVV10": -0.27, "CCSD(T) on a cluster": -0.32, "HSE06-D3(BJ)": -0.38, "rev-vdW-DF2": -0.3, "RPBE": -0.1, "ωB97M-V": -0.3}, {"member": "at a surface Si atom", "note": "Its own record lists a doubt.", "r²SCAN+rVV10": -0.15, "CCSD(T) on a cluster": -0.18, "HSE06-D3(BJ)": -0.26, "rev-vdW-DF2": -0.17, "RPBE": 0.03, "ωB97M-V": -0.16}], "agreement": {"margin": 0.03, "all methods but CCSD(T) on a cluster and RPBE": {"on_each_member's_sign": {"agree": 3, "disagree": 0}, "on_each_pair's_order": {"agree": 2, "disagree": 0, "too_close_to_tell": 1}}, "all methods": {"on_each_member's_sign": {"agree": 2, "disagree": 0, "too_close_to_tell": 1}, "on_each_pair's_order": {"agree": 2, "disagree": 0, "too_close_to_tell": 1}}, "HSE06-D3(BJ) against r²SCAN+rVV10": {"on_each_member's_sign": {"agree": 3, "disagree": 0}, "on_each_pair's_order": {"agree": 2, "disagree": 0, "too_close_to_tell": 1}, "mean_difference": -0.107, "mean_absolute_difference_as_percent_of_the_mean_size": 46.4, "mean_absolute_difference_in_changes_between_members_as_percent_of_their_mean_size": 8.3}, "rev-vdW-DF2 against r²SCAN+rVV10": {"on_each_member's_sign": {"agree": 3, "disagree": 0}, "on_each_pair's_order": {"agree": 2, "disagree": 0, "too_close_to_tell": 1}, "mean_difference": -0.0233, "mean_absolute_difference_as_percent_of_the_mean_size": 10.1, "mean_absolute_difference_in_changes_between_members_as_percent_of_their_mean_size": 8.3}, "ωB97M-V against r²SCAN+rVV10": {"on_each_member's_sign": {"agree": 3, "disagree": 0}, "on_each_pair's_order": {"agree": 2, "disagree": 0, "too_close_to_tell": 1}, "mean_difference": -0.02, "mean_absolute_difference_as_percent_of_the_mean_size": 8.7, "mean_absolute_difference_in_changes_between_members_as_percent_of_their_mean_size": 16.7}, "CCSD(T) on a cluster against r²SCAN+rVV10": {"on_each_member's_sign": {"agree": 3, "disagree": 0}, "on_each_pair's_order": {"agree": 2, "disagree": 0, "too_close_to_tell": 1}, "mean_difference": -0.04, "mean_absolute_difference_as_percent_of_the_mean_size": 17.4, "mean_absolute_difference_in_changes_between_members_as_percent_of_their_mean_size": 16.7}, "RPBE against r²SCAN+rVV10": {"on_each_member's_sign": {"agree": 2, "disagree": 0, "too_close_to_tell": 1}, "on_each_pair's_order": {"agree": 2, "disagree": 0, "too_close_to_tell": 1}, "mean_difference": 0.177, "mean_absolute_difference_as_percent_of_the_mean_size": 76.8, "mean_absolute_difference_in_changes_between_members_as_percent_of_their_mean_size": 8.3}}}]}